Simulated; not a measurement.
{"formula": "Co2MnSb", "space_group": "Fm-3m", "property": "surface energy and work function", "of": {"face": "(1 0 0)", "termination": "half a plane of MnSb, with 2 Co at 1.49 Å beneath it as cut"}, "method": {"name": "r²SCAN on a slab", "program": "dft", "known_error": "In our r²SCAN tests on four faces of Fe and Ni, work functions were 0.25 to 1.0 eV too low, and Fe's mean surface energy matched measurement; other magnets' are untested."}, "notes": ["The slab was started in the crystal's magnetic order, and no other was tried at the face.", "The surface stress is rough: in our test on one face of a metal, it went from 0.8 to 1.9 N/m with the mesh and the thickness.", "The moments are sizes, for each element's outermost atoms, however deep those lie. Each is within a sphere whose radius is about 0.4 of its atom's shortest bond, so a change in that bond at the face changes the value by that alone.", "The cut leaves half of one plane on each side, and a face that ends in a whole plane can have very different values.", "The cut breaks 22.4 Co–Mn (2.59 Å), 22.4 Co–Sb (2.59 Å), 22.4 Mn–Sb (2.99 Å) and 11.2 Co–Co (2.99 Å) bonds per nm², for the two new faces together.", "The slab is bare and stoichiometric. A learned potential (PET-OMat) chose its cut and starting positions, from which r²SCAN relaxed it. A reconstruction may have been missed, and no other thickness was tried.", "The values leave out spin–orbit coupling.", "The remaining notes are on the crystal's structure and ground state.", "r²SCAN can give a metal moments that are too large, or that the real one lacks, and can choose the wrong order."], "values": {"surface_energy_J_per_m2": 1.99, "work_function_eV": 4.12, "tensile_surface_stress_averaged_over_directions_N_per_m": 2.4, "outer_atoms_move_out_from_slab_middle_A": {"Mn": -0.15, "Sb": -0.04}, "moment_within_spheres_of_topmost_atoms_μB": {"Mn": 3.96, "Co": 1.53}, "their_moment_within_spheres_in_the_crystal_μB": {"Mn": 3.6, "Co": 1.29}}, "structure": {"cell": {"a": 5.973}, "sites": [["Co", "8c", 0.25, 0.25, 0.25], ["Mn", "4a", 0, 0, 0], ["Sb", "4b", 0.5, 0.5, 0.5]], "relaxed_in": "r²SCAN", "starting_structure": "a calculated one from the Materials Project", "slab": {"atoms": 32, "thickness_A": 11.9, "surface_cell": {"a": 5.97, "b": 5.97, "gamma": 90.0}}}, "ground_state": {"method": "r²SCAN", "program": "dft", "energy_above_hull_meV_per_atom": 0, "magnetic_order": "ferromagnetic"}, "notes_on_the_results": {"notes": ["Another cut of this face gives 1.97 J/m², as the mean of its two sides."]}, "run_times": {"this_property": ["The learned potential PET-OMat, first guess at the structure, which DFT may not use (4 atoms): 10 s on 4 vCPUs (AMD EPYC).", "The learned potential PET-OMat, screening and relaxations of candidate slabs, 3 runs (at most 96 atoms): from 17 s (1 face) to 72 s (7 faces) on 16 vCPUs, summing to 1.8 min.", "r²SCAN relaxation in a fixed cell, 5 runs (spin-polarised, cell with vacuum): from 28 s (12 atoms, 81 k-points, 5 steps) to 1.8 min (32 atoms, 49 k-points, 7 steps) on 16 vCPUs (AMD EPYC), summing to 5.2 min.", "r²SCAN single point, 7 runs (spin-polarised): from 27 s (12 atoms, 169 k-points, cell with vacuum) to 3.0 min (32 atoms, 100 k-points, cell with vacuum) on 16 vCPUs (AMD EPYC), summing to 8.3 min.", "r²SCAN single point, 3 runs (4 atoms, spin-polarised): from 51 s (3,211 k-points) to 1.9 min (4,030 k-points) on 4 vCPUs (AMD EPYC), summing to 3.8 min.", "Together these used 4.4 vCPU-hours.", "These runs were for 5 cuts of its faces together."]}}